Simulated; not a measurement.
{"series": "F adatoms on metals' close-packed faces", "what_changes": "the substrate's metal", "about": "These values are gathered from the members' own records, and the series may have further members that aren't given here. A pair of members is compared in the methods that have both. The methods disagree on it if two put it in opposite orders, each by more than any stated margin, and it's otherwise too close to tell if one is within that margin. Signs are counted likewise. A percentage is null where the mean size is within the margin. Agreement between methods doesn't show that they're right.", "quantities": [{"quantity": "barrier for hopping, in the easiest direction, in eV", "methods_and_checks": ["Plane-wave PAW in the DFT code. Sites and paths were searched on a learned potential that was corrected to each member's first method, and were converged in every semilocal one, while any hybrid's values are single points. A barrier for hopping is the highest saddle on the lowest route that was found from the adatom's lowest site to a copy of it, less that site's energy. On flat faces, mostly of metals, r²SCAN+rVV10's barriers have a median error of 26% against 87 measurements, which misses our mark of 20%."], "members": [{"member": "Mg(0001)", "r²SCAN+rVV10": 0.291, "PBEsol": 0.224, "RPBE": 0.174}, {"member": "Al(111)", "r²SCAN+rVV10": 0.234, "PBEsol": 0.182, "RPBE": 0.295}, {"member": "Ti(0001)", "note": "Its own record lists a doubt.", "PBEsol": 0.352, "r²SCAN+rVV10": 0.449, "RPBE": 0.339}, {"member": "Co(0001)", "RPBE": 0.156, "r²SCAN+rVV10": 0.29}, {"member": "fcc Co(111)", "RPBE": 0.134, "r²SCAN+rVV10": 0.285}, {"member": "Ni(111)", "RPBE": 0.11, "r²SCAN+rVV10": 0.212}, {"member": "Cu(111)", "r²SCAN+rVV10": 0.118, "PBEsol": 0.099, "RPBE": 0.068}, {"member": "Zn(0001)", "r²SCAN+rVV10": 0.068, "PBEsol": 0.054, "RPBE": 0.091}, {"member": "Zr(0001)", "note": "Its own record lists a doubt.", "PBEsol": 0.301, "r²SCAN+rVV10": 0.45, "RPBE": 0.271}, {"member": "Ru(0001)", "note": "Its own record lists a doubt.", "r²SCAN+rVV10": 0.093, "PBEsol": 0.097, "RPBE": 0.07}, {"member": "Rh(111)", "note": "Its own record lists a doubt.", "PBEsol": 0.156, "r²SCAN+rVV10": 0.157, "RPBE": 0.065}, {"member": "Pd(111)", "note": "Its own record lists a doubt.", "PBEsol": 0.186, "r²SCAN+rVV10": 0.179, "RPBE": 0.13}, {"member": "Ag(111)", "r²SCAN+rVV10": 0.133, "PBEsol": 0.115, "RPBE": 0.093}, {"member": "Hf(0001)", "note": "Its own record lists a doubt.", "PBEsol": 0.317, "r²SCAN+rVV10": 0.479, "RPBE": 0.349}, {"member": "Re(0001)", "note": "Its own record lists a doubt.", "r²SCAN+rVV10": 0.312, "PBEsol": 0.229, "RPBE": 0.149}, {"member": "Os(0001)", "r²SCAN+rVV10": 0.191, "PBEsol": 0.206, "RPBE": 0.27}, {"member": "Ir(111)", "r²SCAN+rVV10": 0.269, "PBEsol": 0.279, "RPBE": 0.344}, {"member": "Pt(111)", "note": "Its own record lists a doubt.", "r²SCAN+rVV10": 0.17, "PBEsol": 0.195, "RPBE": 0.25}, {"member": "Au(111)", "r²SCAN+rVV10": 0.104, "PBEsol": 0.078, "RPBE": 0.082}], "agreement": {"margin": 0.02, "RPBE against r²SCAN+rVV10": {"on_each_member's_sign": {"agree": 19, "disagree": 0}, "on_each_pair's_order": {"agree": 117, "disagree": 24, "too_close_to_tell": 30}, "mean_difference": -0.0549, "mean_absolute_difference_as_percent_of_the_mean_size": 37.5, "mean_absolute_difference_in_changes_between_members_as_percent_of_their_mean_size": 71.5}, "PBEsol against r²SCAN+rVV10": {"on_each_member's_sign": {"agree": 16, "disagree": 0}, "on_each_pair's_order": {"agree": 101, "disagree": 4, "too_close_to_tell": 15}, "mean_difference": -0.0392, "mean_absolute_difference_as_percent_of_the_mean_size": 20.3, "mean_absolute_difference_in_changes_between_members_as_percent_of_their_mean_size": 42.3}}}, {"quantity": "adsorption energy, in eV", "methods_and_checks": ["Plane-wave PAW in the DFT code. Sites and paths were searched on a learned potential that was corrected to each member's first method, and were converged in every semilocal one, while any hybrid's values are single points. An adsorption energy is from the clean slab and the free atom, and is negative where the atom binds. Against 26 measured adsorption energies of metal atoms, nearly all on metals, r²SCAN+rVV10's median error is 26% (0.53 eV; always guessing the measured median gives 15%), and it binds too strongly in 21. That misses our mark of 10%."], "members": [{"member": "Mg(0001)", "r²SCAN+rVV10": -5.974, "PBEsol": -6.137, "RPBE": -5.571}, {"member": "Al(111)", "r²SCAN+rVV10": -5.132, "PBEsol": -5.425, "RPBE": -4.95}, {"member": "Ti(0001)", "note": "Its own record lists a doubt.", "PBEsol": -6.883, "r²SCAN+rVV10": -6.577, "RPBE": -6.134}, {"member": "Co(0001)", "RPBE": -3.95, "r²SCAN+rVV10": -4.531}, {"member": "fcc Co(111)", "RPBE": -3.945, "r²SCAN+rVV10": -4.596}, {"member": "Ni(111)", "RPBE": -3.694, "r²SCAN+rVV10": -4.346}, {"member": "Cu(111)", "r²SCAN+rVV10": -3.974, "PBEsol": -4.133, "RPBE": -3.57}, {"member": "Zn(0001)", "r²SCAN+rVV10": -4.09, "PBEsol": -4.366, "RPBE": -3.867}, {"member": "Zr(0001)", "note": "Its own record lists a doubt.", "PBEsol": -6.777, "r²SCAN+rVV10": -6.68, "RPBE": -6.136}, {"member": "Ru(0001)", "note": "Its own record lists a doubt.", "r²SCAN+rVV10": -4.179, "PBEsol": -4.41, "RPBE": -3.751}, {"member": "Rh(111)", "note": "Its own record lists a doubt.", "PBEsol": -3.938, "r²SCAN+rVV10": -3.73, "RPBE": -3.298}, {"member": "Pd(111)", "note": "Its own record lists a doubt.", "PBEsol": -3.548, "r²SCAN+rVV10": -3.388, "RPBE": -2.96}, {"member": "Ag(111)", "r²SCAN+rVV10": -3.719, "PBEsol": -3.839, "RPBE": -3.369}, {"member": "Hf(0001)", "note": "Its own record lists a doubt.", "PBEsol": -6.75, "r²SCAN+rVV10": -6.697, "RPBE": -6.091}, {"member": "Re(0001)", "note": "Its own record lists a doubt.", "r²SCAN+rVV10": -4.458, "PBEsol": -4.647, "RPBE": -3.946}, {"member": "Os(0001)", "r²SCAN+rVV10": -3.945, "PBEsol": -4.241, "RPBE": -3.68}, {"member": "Ir(111)", "r²SCAN+rVV10": -3.435, "PBEsol": -3.725, "RPBE": -3.165}, {"member": "Pt(111)", "note": "Its own record lists a doubt.", "r²SCAN+rVV10": -2.954, "PBEsol": -3.217, "RPBE": -2.707}, {"member": "Au(111)", "r²SCAN+rVV10": -2.988, "PBEsol": -3.184, "RPBE": -2.677}], "agreement": {"margin": 0.02, "all methods": {"on_each_member's_sign": {"agree": 19, "disagree": 0}, "on_each_pair's_order": {"agree": 158, "disagree": 8, "too_close_to_tell": 5}}, "RPBE against r²SCAN+rVV10": {"on_each_member's_sign": {"agree": 19, "disagree": 0}, "on_each_pair's_order": {"agree": 158, "disagree": 6, "too_close_to_tell": 7}, "mean_difference": 0.417, "mean_absolute_difference_as_percent_of_the_mean_size": 9.3, "mean_absolute_difference_in_changes_between_members_as_percent_of_their_mean_size": 12.8}, "PBEsol against r²SCAN+rVV10": {"on_each_member's_sign": {"agree": 16, "disagree": 0}, "on_each_pair's_order": {"agree": 114, "disagree": 4, "too_close_to_tell": 2}, "mean_difference": -0.206, "mean_absolute_difference_as_percent_of_the_mean_size": 4.6, "mean_absolute_difference_in_changes_between_members_as_percent_of_their_mean_size": 6.2}}}]}